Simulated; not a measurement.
{"formula": "LaRhPb", "space_group": "P-62m", "property": "electric field gradients and quadrupole couplings", "method": {"name": "r²SCAN", "program": "dft", "known_error": "In our tests on 74 crystals, 83 quadrupole couplings of various elements lay typically 10% from the measured ones, and within 25% four times in five, though small ones can be far off."}, "notes": ["The gradients are for atoms at rest. Vzz is the tensor's principal value of largest size. A coupling is the size of eQVzz/h, for the isotope's tabulated quadrupole moment Q (Stone, IAEA, INDC(NDS)-0833, 2021). A site's number counts its element's sites in the structure's order.", "Spin–orbit coupling is left out, which can move the gradients at and beside Pb. In our tests it moved some heavy elements' by next to nothing, and Bi's in Bi₂Se₃ by over half.", "We haven't compared a gradient at Pb with measurement, so the known error doesn't cover it."], "caution": "Some of these results are doubtful; see the notes after them.", "values": {"sites": {"La": {"Vzz_1e21_V_per_m2": 5.32, "asymmetry": 0.91, "Vzz_axis": "at right angles to c", "isotope": "139La", "quadrupole_coupling_size_MHz": 26.5, "highest_NQR_line_MHz": 5.17}, "Rh1": {"Vzz_1e21_V_per_m2": 1.9, "asymmetry": 0.0}, "Rh2": {"Vzz_1e21_V_per_m2": 13.9, "asymmetry": 0.0}, "Pb": {"Vzz_1e21_V_per_m2": 18.2, "asymmetry": 0.81}}}, "structure": {"cell": {"a": 7.698, "c": 4.21}, "sites": [["La", "3f", 0.4124, 0, 0], ["Rh", "1a", 0, 0, 0], ["Rh", "2d", "1/3", "2/3", 0.5], ["Pb", "3g", 0.7479, 0, 0.5]], "relaxed_in": "r²SCAN", "starting_structure": "a calculated one from the Open Quantum Materials Database"}, "ground_state": {"method": "r²SCAN", "program": "dft", "energy_above_hull_meV_per_atom": 0, "magnetic_order": "none"}, "notes_on_the_results": {"notes": ["At Rh1, Rh2 and Pb, a coarser mesh of k-points may change the gradient by up to a quarter, or by 0.04 × 10²¹ V/m² where it is small.", "Where the asymmetry is near 1, Vzz's sign and axis say little."]}, "run_times": {"this_property": ["r²SCAN single point with electric field gradients (9 atoms, 2,420 k-points): 2.2 min on 16 vCPUs (Intel Xeon).", "r²SCAN single point with electric field gradients (9 atoms, 1,215 k-points): 89 s on 4 vCPUs (Intel Xeon).", "Together these used 41 vCPU-minutes."]}}